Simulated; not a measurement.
{"formula": "KAlF4", "space_group": "P4/mbm", "property": "electric field gradients and quadrupole couplings", "method": {"name": "r²SCAN", "program": "dft", "known_error": "In our tests on 74 crystals, 83 quadrupole couplings of various elements lay typically 10% from the measured ones, and within 25% four times in five, though small ones can be far off."}, "notes": ["The gradients are for atoms at rest. Vzz is the tensor's principal value of largest size. A coupling is the size of eQVzz/h, for the isotope's tabulated quadrupole moment Q (Stone, IAEA, INDC(NDS)-0833, 2021). A site's number counts its element's sites in the structure's order.", "The remaining notes are on the crystal's structure and ground state.", "The gap of a halide in r²SCAN is typically 25 to 35% too narrow, by our tests."], "values": {"sites": {"K": {"Vzz_1e21_V_per_m2": 0.46, "asymmetry": 0.14, "isotope": "39K", "quadrupole_coupling_size_MHz": 0.67, "highest_NQR_line_MHz": 0.336}, "Al": {"Vzz_1e21_V_per_m2": -2.31, "asymmetry": 0.0, "Vzz_axis": "along c (towards a neighbouring F)", "isotope": "27Al", "quadrupole_coupling_size_MHz": 8.19, "highest_NQR_line_MHz": 2.46}, "F1": {"Vzz_1e21_V_per_m2": 5.38, "asymmetry": 0.0}, "F2": {"Vzz_1e21_V_per_m2": 10.9, "asymmetry": 0.09}}}, "structure": {"cell": {"a": 5.023, "c": 6.17}, "sites": [["K", "2c", 0, 0.5, 0.5], ["Al", "2a", 0, 0, 0], ["F", "4e", 0, 0, 0.2866], ["F", "4g", 0.1942, 0.6942, 0]], "relaxed_in": "r²SCAN", "starting_structure": "a measured one from the Crystallography Open Database"}, "ground_state": {"method": "r²SCAN", "program": "dft", "energy_above_hull_meV_per_atom": 0, "magnetic_order": "none"}, "notes_on_the_results": {"notes": ["By Löwdin's projections, Al's p orbital along the axis of Vzz holds 0.38 electrons, and the two across it 0.36 each on average. These counts move charge from anions to cations, so they compare only between sites with like neighbours, and to about 0.03 electron. In our tests an imbalance of under 0.2 electron followed the gradient poorly."]}, "run_times": {"this_property": ["r²SCAN single point with electric field gradients (12 atoms, 256 k-points): 8 s on 4 vCPUs (AMD EPYC).", "r²SCAN single point (12 atoms, 256 k-points): 8 s on 4 vCPUs (AMD EPYC).", "Together these used 64 vCPU-seconds."]}}